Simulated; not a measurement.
{"formula": "CsNiPO4·6H2O", "space_group": "F-43m", "property": "band gap and magnetic moments under pressure", "method": {"name": "r²SCAN+U (U = 2.4 eV on Ni), from cells of slightly less and more volume with the shape and atoms relaxed, at 0 K", "program": "dft", "known_error": "In our tests of r²SCAN on nine mostly stiff crystals without moments, the gap's dE/d ln V was on average 1.0 eV from the measured one and its dE/dP 7 meV per GPa, though a soft crystal's error per GPa can be many times that, and those tests say nothing of a magnet's slopes."}, "notes": ["The remaining notes are on the crystal's structure and ground state.", "In our tests on oxides of divalent Mn or Ni, the gap in r²SCAN with a U was mostly too narrow, by up to 1.8 eV.", "r²SCAN+U can choose the wrong magnetic order, or give one to a crystal that really has none."], "caution": "Some of these results are doubtful; see the notes after them.", "structure": {"cell": {"a": 9.995}, "sites": [["Cs", "4a", 0, 0, 0], ["Ni", "4c", 0.25, 0.25, 0.25], ["H", "48h", 0.1917, 0.1917, 0.5103], ["P", "4b", 0.5, 0.5, 0.5], ["O", "16e", 0.5893, 0.5893, 0.5893], ["O", "24g", 0.0446, 0.25, 0.25]], "relaxed_in": "r²SCAN+U (U = 2.4 eV on Ni)", "starting_structure": "a calculated one from the Materials Cloud three-dimensional crystals database, as copied in the data set Massive Atomic Diversity"}, "values": {"gap_slope_with_pressure_meV_per_GPa": null, "gap_slope_with_log_volume_eV": null, "least_direct_gap_slope_with_log_volume_eV": null, "log_moment_slope_with_log_volume": -0.02, "hydrostatic_bulk_modulus_GPa": 52.4}, "ground_state": {"method": "r²SCAN+U", "program": "dft", "energy_above_hull_meV_per_atom": 0, "band_gap_eV": 5.04, "magnetic_order": "ferromagnetic", "kind_of_order_is_decided_in_this_method": false}, "notes_on_the_results": {"notes": ["With 2% less and more volume (steps of 0.02 in ln V), and the shape and atoms relaxed, in the same magnetic order, the pressure changes by +1.11 and −0.99 GPa, which is a bulk modulus of 52.4 GPa.", "The r²SCAN+U gap changes by +85 meV when squeezed and by −108 meV when stretched. Those make no single slope. The squeezed side alone gives a dE/d ln V of −4.27 eV and the stretched side −5.38, and neither counts as a result.", "The least direct gap changes by +110 meV when squeezed and by −149 meV when stretched. Those make no single slope. The squeezed side alone gives a dE/d ln V of −5.49 eV and the stretched side −7.43, and neither counts as a result.", "The integral of the spin density's size, which is 0.08 μB per atom, changes by +0.04% when squeezed and by −0.04% when stretched, so d ln m/d ln V is −0.02. The net moment doesn't change.", "In this method a strain lowers the structure's energy, so it is mechanically unstable, and these results are for it with its symmetry kept.", "The remaining notes are on the crystal's structure and ground state.", "The magnetic order is undecided, since the lowest states are too close to rank with confidence. The spins lie 7.1 Å or more apart and hardly couple, so they would be paramagnetic at all but the lowest temperatures.", "The gap depends on the order: in r²SCAN+U and on the same k-points, another state, with opposed spins and no net moment, has a gap that is 0.05 eV wider."]}, "run_times": {"this_property": ["r²SCAN+U relaxation in a fixed cell, 3 runs (25 atoms, 6×6×6 k-mesh, spin-polarised): from 12 s (1 step) to 22 s (5 steps) on 16 vCPUs (AMD EPYC), summing to 55 s.", "r²SCAN+U single point with band energies, 3 runs (25 atoms, 6×6×6 k-mesh, spin-polarised): from 11 s to 14 s (both of those: bands at 9 k-points) on 16 vCPUs (AMD EPYC), summing to 37 s.", "Together these used 25 vCPU-minutes."]}}